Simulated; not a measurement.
{"formula": "FeGe", "space_group": "P2_13", "property": "electric field gradients and quadrupole couplings", "method": {"name": "r²SCAN", "program": "dft", "known_error": "In our tests on 74 crystals, none a known magnet or with a U, 83 quadrupole couplings lay typically 10% from the measured ones, but small ones can be far off, and in four salts with nearly degenerate d orbitals Fe's Mössbauer splittings were mostly 1.6 to 3 times too large."}, "notes": ["The gradients are for atoms at rest. Vzz is the tensor's principal value of largest size. A coupling is the size of eQVzz/h, for the isotope's tabulated quadrupole moment Q (Stone, IAEA, INDC(NDS)-0833, 2021).", "The gradients are those of the magnetic state, whose order, uneven filling of the orbitals or slight distortion can give a site a gradient or an asymmetry that the structure's symmetry forbids. Where it makes a site's atoms differ, the largest is given. An NQR line leaves out the hyperfine field of that order, which would split it.", "The remaining notes are on the crystal's structure and ground state.", "A real form can lie above another if it is made at high pressure or temperature. DFT can also misrank two forms, as r²SCAN puts rutile above anatase, and hcp Co above bcc.", "r²SCAN puts the magnetic metals Cr, Fe and Co too low in energy beside many of their compounds, so one that has been made can seem unstable, most of all where that element is among its competing phases.", "r²SCAN can give a metal moments that are too large, or that the real one lacks, and can choose the wrong order."], "caution": "Some of these results are doubtful; see the notes after them.", "values": {"sites": {"Fe": {"Vzz_1e21_V_per_m2": -1.17, "asymmetry": 0.58}, "Ge": {"Vzz_1e21_V_per_m2": -7.68, "asymmetry": 0.08, "Vzz_axis": "towards a neighbouring Fe", "isotope": "73Ge", "quadrupole_coupling_size_MHz": 36.4, "highest_NQR_line_MHz": 6.06}}}, "structure": {"cell": {"a": 4.723}, "sites": [["Fe", "4a", 0.1146, 0.1146, 0.1146], ["Ge", "4a", 0.4074, 0.4074, 0.4074]], "relaxed_in": "r²SCAN", "starting_structure": "a measured one from the Crystallography Open Database"}, "ground_state": {"method": "r²SCAN", "program": "dft", "energy_above_hull_meV_per_atom": 164, "magnetic_order": "antiferromagnetic"}, "notes_on_the_results": {"notes": ["By Löwdin's projections, Ge's p orbital along the axis of Vzz holds 1.07 electrons, and the two across it 0.96 each on average. These counts move charge from anions to cations, so they compare only between sites with like neighbours, and to about 0.03 electron. So small an imbalance says little about the gradient.", "At Fe, a coarser mesh of k-points may change the gradient by up to a quarter, or by 0.04 × 10²¹ V/m² where it is small.", "The remaining notes are on the crystal's structure and ground state.", "Another structure of this formula, one from the Materials Project in space group P6/mmm, lies 105 meV per atom below the crystal.", "In its magnetic order, a distortion strains the crystal by up to 1.7% and shifts atoms by up to 0.09 Å, which is averaged out in the structure that is given."]}, "run_times": {"this_property": ["r²SCAN single point with electric field gradients, 2 runs (8 atoms, spin-polarised): 85 s (1,800 k-points) and 2.6 min (3,718 k-points) on 16 vCPUs (AMD EPYC).", "r²SCAN single point (8 atoms, 864 k-points, spin-polarised): 2.2 min on 16 vCPUs (Intel Xeon).", "Together these used 99 vCPU-minutes."]}}